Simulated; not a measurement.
{"formula": "RbKBa2Br6", "space_group": "R3", "property": "band gap", "method": {"name": "HSE06, without phonons or spin–orbit coupling, but for the values that name the coupling", "program": "dft"}, "notes": ["The change that spin–orbit coupling makes to the gap is from HSE06 made self-consistent with it."], "values": {"band_gap_eV": 5.73, "gap_type": "direct", "valence_top_at": "Γ", "conduction_bottom_at": "Γ", "least_direct_gap_eV": 5.73, "band_gap_with_spin_orbit_eV": 5.57, "least_direct_gap_with_spin_orbit_eV": 5.57}, "structure": {"cell": {"a": 8.363, "c": 21.027}, "sites": [["Rb", "3a", 0, 0, 0], ["K", "3a", 0, 0, 0.494], ["Ba", "3a", 0, 0, 0.2811], ["Ba", "3a", 0, 0, 0.7842], ["Br", "9b", 0.0129, 0.3018, 0.8831], ["Br", "9b", 0.0339, 0.638, 0.0505]], "relaxed_in": "r²SCAN+rVV10", "starting_structure": "a calculated one from the Alexandria database"}, "ground_state": {"method": "r²SCAN+rVV10", "program": "dft", "energy_above_hull_meV_per_atom": 87, "band_gap_eV": 5.05, "magnetic_order": "none"}, "notes_on_the_results": {"on_the_method": {"known_error": "In our tests on ten ionic halides to which it gave 4 to 6 eV, HSE06 was 1.1 to 2.6 eV narrower than the measured band gap."}}, "run_times": {"this_property": ["HSE06 single point with band energies (10 atoms, 16 k-points, bands at 2 k-points): 18 s on 16 vCPUs (Intel Xeon).", "r²SCAN+SOC single point with band energies (10 atoms, 16 k-points, with a search for the band edges over many further k-points): 16 s on 16 vCPUs (Intel Xeon).", "HSE06+SOC single point (10 atoms, 16 k-points): 88 s on 16 vCPUs (Intel Xeon).", "r²SCAN single point, 2 runs (10 atoms): 10 s (3×3×3 k-mesh) and 18 s (98 k-points) on 4 vCPUs (Intel Xeon).", "r²SCAN single point with band energies, 2 runs (10 atoms, 3×3×3 k-mesh): 11 s (bands at 3 k-points) and 32 s (bands at 43 k-points) on 4 vCPUs (Intel Xeon).", "Together these used 37 vCPU-minutes."]}}